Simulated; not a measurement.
{"material": "amorphous SiO₂/largely crystalline HfO₂ with an oxide layer of 75% Li and 25% Eu", "family": "dipole layers between amorphous silica and largely crystalline hafnia", "design": {"dopant": "Li", "codopant": "Eu", "share": 25}, "added_cations_1e14_per_cm2": {"Eu": 1.81, "Li": 5.44}, "method": "Learned potentials made this structure. NEP89 quenched the two films, and PET-MAD relaxed them, and then, with every mass set to 25 u, melted the middle of the stack at 5000 K, held it at 3200 K for 4.5 ps, cooled it to 1400 K in 9 ps and then to 100 K, and relaxed it. r²SCAN in VASP at 420 eV (PAW, Γ point, dipole correction) then relaxed it for up to 12 steps, towards 0.12 eV/Å. Atoms tagged 0 stayed where the potentials put them, and those tagged 2 moved as one body. A threshold shift is the vacuum step of a blank, which is the same stack with a layer of HfO₂, less this stack's. The learned potential is poor for open 4f shells, so it melted Y in place of Eu, and only the DFT relaxation tells the two apart. There Eu is trivalent, with its 4f electrons held in the core, so their levels are left out of the gap. Our DFT code has no PAW file of Eu, Gd or Yb with 4f in the core, so VASP calculated these cells. The undoped ones are our DFT code's.", "check_against_measurements": "This method missed its check: for six elements, differences between mean shifts were 0.32 V off, where 0.25 was allowed and predicting no change gives 0.44. That supports a large change's direction, and not its size. The other quantities are unchecked. No measured shift was compared for Eu. No measured shift was compared for Li.", "limits": "There is no silicon channel, gate metal or fixed charge, and the layer was put at the interface by hand. The potentials have no explicit long-range electrostatics. PET-MAD's energies favour large dipoles more than r²SCAN's do, so it probably exaggerates differences between layers. The slab's free faces can set its gap. The melt's height is fixed by an assumed volume for each oxide, which the added thickness mostly repeats.", "note": "This is one small glass. Its step scatters from glass to glass by 0.6 to 1.2 V, depending on the layer, so only the mean of many is a prediction. A state's shares are of its weight inside VASP's PAW spheres, and another division would give other shares.", "zero_of_the_shifts": "The blank only adds HfO₂ to HfO₂, which should shift nothing, yet its vacuum step lies 0.26 ± 0.05 V from that of the stack with no layer, for an unknown cause. So the zero of these shifts is unsure by about that much, and those from the blank were mostly more negative than the measured ones.", "threshold_shift_of_all_cells_V": {"mean": -0.708, "standard_error": 0.075, "cells": 128, "mean_from_the_stack_with_no_layer": -0.443}, "r2SCAN": {"vacuum_step_hafnia_less_silica_eV": -0.044, "slab_gap_eV": 3.592, "highest_filled_state_shares": {"O": 0.93, "Si": 0.0, "Hf": 0.05, "Li": 0.01, "Eu": 0.01}, "lowest_empty_state_shares": {"O": 0.53, "Si": 0.4, "Hf": 0.01, "Li": 0.06, "Eu": 0.01}, "threshold_shift_V": -1.574, "largest_force_left_eV_per_angstrom": 0.094, "dopants": {"Eu": {"effective_coordination_number": 4.92, "oxygen_bond_angstrom": 2.301, "share_of_its_oxygens_on_Si": 0.44, "share_of_its_oxygens_on_Hf": 0.56}, "Li": {"effective_coordination_number": 2.87, "oxygen_bond_angstrom": 1.968, "share_of_its_oxygens_on_Si": 0.71, "share_of_its_oxygens_on_Hf": 0.41}}, "Si_O_Si_bridges": 42, "oxygens_on_one_Si": 12, "O_O_bonds": 0}, "structure_from_the_learned_potentials": {"cell_angstrom": [10.5, 10.5, 28.0], "elements": "O O O O Si O Si O O O O O Si O O Si Si Si O Si Si O O O Si O Si O O Si O O O Si O O O O O Si Si O O Si O O O O O Si Si O O O O O O Si Si O Si O O O Si Si O O Si O O Si O O Hf Hf O O O O O O O O O Hf Hf O Hf O Hf Hf Hf Hf O O Hf O Hf O O O O O O O O Hf Hf O Hf Hf Hf O O O Hf O O O O O O Hf O Hf O O O O O O Hf Hf O O O Hf O O O O Hf Hf Li O Eu O Eu Li Li Li O O Li Li O O", "tags": "10110000110111101011100100001110110111110001000101110100000011100101001011211212112221121211122221221211121222221122222121121111121221211112221211111111111111", "positions_angstrom": [[3.092, 5.635, 12.921], [8.443, 6.073, 7.844], [8.974, 5.006, 13.847], [5.381, 10.314, 11.922], [9.724, 2.888, 8.325], [2.887, 0.908, 8.03], [4.263, 3.494, 6.997], [10.034, 6.24, 5.834], [0.825, 9.418, 10.079], [4.886, 9.772, 14.397], [4.219, 4.968, 6.331], [9.739, 6.696, 10.052], [3.673, 1.616, 9.252], [3.25, 8.648, 10.026], [1.828, 6.382, 10.148], [7.697, 0.242, 5.855], [5.228, 0.675, 15.103], [8.454, 5.959, 6.211], [9.291, 0.393, 12.002], [2.1, 5.27, 14.201], [4.493, 6.278, 12.404], [3.634, 6.554, 8.192], [2.22, 6.694, 6.028], [5.192, 0.159, 16.749], [1.938, 1.7, 6.943], [7.77, 4.581, 5.62], [6.352, 8.117, 6.114], [4.83, 7.526, 5.97], [7.678, 4.939, 10.139], [6.159, 0.555, 10.726], [9.347, 2.967, 12.284], [3.028, 2.708, 6.242], [8.927, 8.878, 9.055], [8.847, 5.528, 9.316], [8.655, 2.882, 7.138], [9.363, 1.987, 9.677], [4.575, 7.857, 12.781], [4.379, 6.283, 10.715], [2.786, 0.872, 10.452], [8.883, 1.764, 11.252], [7.491, 9.409, 8.498], [9.236, 10.458, 5.411], [0.541, 7.594, 7.929], [2.309, 9.808, 10.793], [6.641, 9.567, 5.382], [3.904, 3.24, 8.59], [10.012, 4.357, 8.96], [6.781, 9.854, 9.853], [6.643, 8.289, 7.697], [3.302, 7.035, 9.748], [10.128, 4.264, 12.97], [1.216, 6.608, 14.464], [7.672, 0.173, 7.489], [0.389, 7.698, 12.159], [0.144, 10.117, 7.696], [0.609, 8.67, 5.528], [5.844, 3.1, 6.826], [0.024, 8.908, 8.777], [0.727, 7.261, 6.328], [7.322, 1.73, 5.303], [0.457, 6.525, 11.118], [6.563, 1.285, 14.448], [3.02, 4.955, 15.459], [1.306, 0.767, 5.771], [0.179, 10.134, 6.066], [5.548, 9.13, 13.064], [0.671, 2.4, 7.744], [0.251, 5.029, 11.663], [3.73, 6.478, 6.595], [7.495, 7.1, 5.569], [5.18, 1.34, 9.692], [7.357, 3.101, 6.209], [5.072, 1.822, 18.945], [4.989, 9.037, 18.902], [7.414, 7.149, 22.269], [0.89, 3.817, 18.561], [10.049, 7.188, 16.996], [8.562, 1.9, 22.697], [4.544, 7.146, 17.094], [8.888, 3.651, 20.884], [7.663, 1.891, 18.694], [10.174, 8.897, 19.061], [3.312, 5.396, 22.695], [0.914, 3.647, 20.691], [0.875, 8.899, 22.65], [1.005, 10.49, 18.571], [9.098, 1.894, 17.125], [8.563, 8.898, 22.697], [6.54, 3.731, 18.504], [6.163, 3.652, 20.684], [3.643, 9.026, 17.126], [3.946, 2.002, 17.233], [0.751, 7.115, 18.564], [7.414, 3.649, 22.271], [3.318, 8.903, 22.694], [6.122, 8.901, 22.638], [4.754, 8.902, 21.164], [2.136, 9.651, 12.365], [10.006, 8.9, 21.175], [3.317, 1.9, 22.693], [1.01, 4.077, 13.84], [3.633, 3.649, 20.876], [10.05, 9.029, 14.569], [4.079, 1.783, 15.233], [10.184, 5.4, 19.113], [3.638, 7.15, 20.884], [10.26, 0.073, 17.074], [4.753, 1.901, 21.164], [7.417, 0.148, 22.27], [0.873, 1.901, 22.652], [10.005, 1.9, 21.176], [2.167, 3.648, 22.274], [6.482, 0.156, 18.525], [10.245, 3.591, 17.04], [8.886, 7.153, 20.879], [6.117, 5.4, 22.641], [2.167, 7.149, 22.275], [6.164, 7.148, 20.682], [0.916, 7.152, 20.69], [4.938, 5.373, 19.033], [3.637, 0.152, 20.877], [2.128, 8.616, 18.362], [7.783, 0.052, 16.824], [2.172, 0.149, 22.276], [5.137, 3.734, 17.01], [6.281, 7.196, 18.436], [9.057, 1.883, 15.065], [0.06, 1.872, 18.978], [2.667, 3.328, 17.836], [0.869, 5.404, 22.642], [2.725, 0.459, 17.691], [8.56, 5.402, 22.694], [4.751, 5.399, 21.166], [3.765, 5.246, 17.288], [6.121, 1.902, 22.637], [7.545, 8.929, 18.919], [7.418, 5.497, 18.58], [1.341, 8.562, 13.961], [7.357, 7.599, 16.784], [8.89, 0.149, 20.884], [0.916, 0.148, 20.695], [6.165, 0.149, 20.684], [8.811, 8.848, 17.34], [10.001, 5.403, 21.17], [7.329, 6.682, 13.211], [2.527, 8.916, 15.509], [7.559, 3.329, 14.652], [2.06, 5.67, 18.229], [8.5, 10.463, 14.116], [9.888, 9.223, 11.476], [8.962, 5.296, 17.537], [9.97, 6.632, 15.169], [5.85, 5.515, 12.752], [7.096, 8.748, 13.287], [6.154, 4.968, 10.932], [1.354, 4.706, 9.27], [7.684, 3.486, 16.731], [7.224, 1.687, 11.216]]}, "structure_after_r2SCAN": {"cell_angstrom": [10.5, 10.5, 28.0], "elements": "O O O O Si O Si O O O O O Si O O Si Si Si O Si Si O O O Si O Si O O Si O O O Si O O O O O Si Si O O Si O O O O O Si Si O O O O O O Si Si O Si O O O Si Si O O Si O O Si O O Hf Hf O O O O O O O O O Hf Hf O Hf O Hf Hf Hf Hf O O Hf O Hf O O O O O O O O Hf Hf O Hf Hf Hf O O O Hf O O O O O O Hf O Hf O O O O O O Hf Hf O O O Hf O O O O Hf Hf Li O Eu O Eu Li Li Li O O Li Li O O", "tags": "10110000110111101011100100001110110111110001000101110100000011100101001011211212112221121211122221221211121222221122222121121111121221211112221211111111111111", "positions_angstrom": [[3.158, 5.507, 12.696], [8.443, 6.073, 7.844], [9.062, 5.046, 13.654], [5.343, 10.274, 11.872], [9.724, 2.888, 8.325], [2.887, 0.908, 8.03], [4.263, 3.494, 6.997], [10.034, 6.24, 5.834], [0.848, 9.384, 10.071], [5.104, 9.69, 14.33], [4.219, 4.968, 6.331], [9.756, 6.713, 10.038], [3.67, 1.618, 9.251], [3.294, 8.661, 10.01], [1.865, 6.435, 10.171], [7.697, 0.242, 5.855], [5.364, 0.706, 14.826], [8.454, 5.959, 6.211], [9.388, 0.364, 11.873], [2.222, 5.18, 14.025], [4.574, 6.202, 12.312], [3.634, 6.554, 8.192], [2.22, 6.694, 6.028], [5.518, 0.301, 16.471], [1.938, 1.7, 6.943], [7.77, 4.581, 5.62], [6.352, 8.117, 6.114], [4.83, 7.526, 5.97], [7.713, 4.962, 10.171], [6.156, 0.544, 10.713], [9.461, 2.965, 12.091], [3.028, 2.708, 6.242], [8.926, 8.889, 9.058], [8.866, 5.537, 9.314], [8.655, 2.882, 7.138], [9.348, 1.938, 9.6], [4.622, 7.772, 12.733], [4.471, 6.272, 10.628], [2.771, 0.876, 10.442], [8.92, 1.727, 11.176], [7.491, 9.409, 8.498], [9.236, 10.458, 5.411], [0.541, 7.594, 7.929], [2.326, 9.796, 10.78], [6.641, 9.567, 5.382], [3.904, 3.24, 8.59], [10.012, 4.357, 8.96], [6.754, 9.842, 9.832], [6.643, 8.289, 7.697], [3.336, 7.041, 9.732], [10.206, 4.211, 12.855], [1.373, 6.541, 14.298], [7.672, 0.173, 7.489], [0.322, 7.698, 12.173], [0.144, 10.117, 7.696], [0.609, 8.67, 5.528], [5.844, 3.1, 6.826], [0.024, 8.908, 8.777], [0.727, 7.261, 6.328], [7.322, 1.73, 5.303], [0.482, 6.565, 11.097], [6.635, 1.379, 14.133], [3.264, 4.86, 15.183], [1.306, 0.767, 5.771], [0.179, 10.134, 6.066], [5.631, 9.034, 12.934], [0.671, 2.4, 7.744], [0.364, 5.016, 11.56], [3.73, 6.478, 6.595], [7.495, 7.1, 5.569], [5.175, 1.357, 9.703], [7.357, 3.101, 6.209], [5.466, 1.948, 18.583], [5.361, 9.113, 18.52], [7.808, 7.234, 21.871], [1.298, 3.914, 18.185], [10.386, 7.191, 16.683], [8.955, 1.985, 22.299], [4.899, 7.226, 16.719], [9.282, 3.736, 20.486], [8.024, 1.952, 18.255], [10.536, 8.99, 18.639], [3.705, 5.481, 22.297], [1.308, 3.732, 20.293], [1.268, 8.984, 22.252], [1.336, 10.593, 18.202], [9.486, 2.046, 16.742], [8.957, 8.983, 22.299], [6.899, 3.838, 18.156], [6.556, 3.737, 20.286], [3.984, 9.097, 16.836], [4.272, 2.092, 16.946], [1.132, 7.201, 18.2], [7.808, 3.734, 21.873], [3.711, 8.988, 22.296], [6.515, 8.986, 22.24], [5.147, 8.987, 20.766], [2.166, 9.605, 12.351], [10.399, 8.985, 20.777], [3.71, 1.985, 22.295], [1.102, 4.002, 13.694], [4.027, 3.734, 20.478], [10.097, 8.988, 14.64], [4.159, 1.742, 14.947], [10.591, 5.463, 18.729], [4.031, 7.235, 20.486], [10.607, 0.24, 16.694], [5.147, 1.986, 20.766], [7.81, 0.233, 21.872], [1.266, 1.986, 22.254], [10.398, 1.986, 20.778], [2.56, 3.733, 21.876], [6.884, 0.227, 18.14], [10.761, 3.593, 16.608], [9.28, 7.238, 20.481], [6.51, 5.485, 22.243], [2.56, 7.234, 21.877], [6.557, 7.233, 20.284], [1.309, 7.237, 20.292], [5.3, 5.383, 18.619], [4.03, 0.237, 20.479], [2.502, 8.718, 18.075], [8.108, 0.079, 16.384], [2.565, 0.234, 21.878], [5.583, 3.776, 16.496], [6.682, 7.303, 18.035], [9.12, 2.072, 14.753], [0.432, 1.98, 18.625], [3.155, 3.476, 17.664], [1.263, 5.489, 22.244], [3.071, 0.557, 17.381], [8.953, 5.487, 22.296], [5.144, 5.484, 20.768], [4.147, 5.326, 16.918], [6.514, 1.987, 22.24], [7.918, 9.0, 18.466], [7.76, 5.62, 18.301], [1.388, 8.524, 13.936], [7.735, 7.634, 16.37], [9.283, 0.234, 20.486], [1.309, 0.234, 20.297], [6.558, 0.234, 20.286], [9.235, 8.89, 16.872], [10.394, 5.488, 20.772], [7.51, 6.639, 12.936], [2.686, 8.883, 15.337], [7.436, 3.538, 14.546], [2.422, 5.792, 17.752], [8.552, 10.524, 14.029], [9.804, 9.144, 11.402], [9.302, 5.38, 17.249], [10.014, 6.491, 14.914], [5.924, 5.424, 12.685], [7.187, 8.666, 12.998], [6.119, 4.853, 10.816], [1.246, 4.474, 9.888], [8.176, 3.762, 16.535], [7.258, 1.64, 11.194]]}, "run_times": ["melt and quench of 2 cells with the learned potential PET-MAD, 64 runs (158 atoms): 2,385 to 8,023 s each on 4 vCPUs (AMD EPYC, Intel Xeon).", "r²SCAN relaxation in VASP, 128 runs (158 atoms): 841 to 3,343 s each on 16 vCPUs (AMD EPYC, Intel Xeon).", "HSE06 single point in VASP, 4 runs (158 atoms): 1,158 to 1,667 s each on 16 vCPUs (AMD EPYC, Intel Xeon)."]}